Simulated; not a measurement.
{"formula": "Sr3Cu8Zn3", "space_group": "Immm", "property": "orbital make-up of the electronic states", "method": {"name": "r²SCAN, with Löwdin's projections of the states", "program": "our DFT code", "known_error": "In our tests on 61 crystals, our DFT code and VASP agreed within 0.05 eV on a centre and 1 point on a share nine times in ten, but another choice of orbitals often changes a share by 10 to 60% of itself, and typically moves a centre by 0.1 eV, or by 0.3 for an early metal's d and 0.7 for a metal's p."}, "notes": ["Our DFT code projects the states on free atoms' orbitals, made orthogonal by Löwdin's method, and our own script averages over energy, so counts and shares are approximate.", "A shell's centre is the mean energy of the middle 80% of its filled states, over all its element's atoms, and its marks are the means around their 10% and 90% points. Its count includes its share of the bonds, so a formally empty shell has one too.", "In our tests against measurement (in arXiv:1505.05245 and arXiv:2007.11150), r²SCAN put the d states of Zn and Cd 1.6 to 3.2 eV too high.", "Energies are from the Fermi level, and states are counted down to −12 eV, or −17 for Zn 3d. A shell may have gaps between its marks, so its centre is a mean and needn't be a level. Weight in a distant band can pull a mark far out, and the centre too.", "Densities of states are of both spins, and are converged to about 5%, except beside narrow peaks and in dips. Those at the Fermi level are averaged over about 0.1 eV, so beside a steep edge they take in its tail.", "The empty d shell of Sr is projected on for the shares, and not for the counts.", "The d shell of Sr is wide enough to take in part of the neighbours' states, so its weight at the Fermi level can be too high."], "caution": "Some of these results are doubtful; see the notes after them.", "values": {"filled_shells": {"Cu 3d": {"electrons_per_atom": 9.8, "centre_eV": -3.12, "lower_mark_eV": -4.1, "upper_mark_eV": -2.2}, "Zn 3d": {"electrons_per_atom": 10.0, "centre_eV": -7.54, "lower_mark_eV": -7.7, "upper_mark_eV": -7.2}}, "states_at_the_fermi_level_per_eV_per_atom": 0.39, "mean_states_per_eV_per_atom_in_ranges_from_the_fermi_level": {"−1.5 to 0 eV": 0.36, "−0.3 to 0 eV": 0.36, "0 to 0.3 eV": 0.46, "0 to 1.5 eV": 0.46}, "shares_at_the_fermi_level_percent": {"Sr 4d": 28, "Cu 3d": 11, "the rest": 60}, "states_at_the_fermi_level_per_eV_per_atom_of_its_element": {"Sr 4d": 0.51, "Cu 3d": 0.077, "Zn 3d": 0.007}}, "structure": {"cell": {"a": 4.179, "b": 10.07, "c": 12.447}, "sites": [["Sr", "2a", 0, 0, 0], ["Sr", "4i", 0, 0, 0.2964], ["Cu", "8l", 0, 0.2853, 0.1059], ["Cu", "8l", 0, 0.291, 0.3042], ["Zn", "2d", 0.5, 0, 0.5], ["Zn", "4h", 0, 0.2292, 0.5]], "relaxed_in": "r²SCAN", "starting_structure": "a calculated one from the Alexandria database"}, "ground_state": {"method": "r²SCAN", "program": "our DFT code", "energy_above_hull_meV_per_atom": 52, "magnetic_order": "none"}, "notes_on_the_results": {"notes": ["Within 1.5 eV of the Fermi level the density of states, per eV and atom and averaged over about 0.1 eV, is highest (0.51) at +0.35 eV. Within 1.5 eV of the Fermi level it is lowest (0.31) at −0.75 eV.", "The rest of the states lies in shells that aren't named, such as most elements' outer s, or in no orbital, as between the atoms. At the Fermi level it is so large that the named shells are a poor description. Most metals' empty p shells aren't projected on, so their neighbours' counts and shares take in part of that weight."]}, "run_times": {"this_property": ["Our DFT code, r²SCAN single point with density of states, 2 runs (14 atoms, 9×9×9 k-mesh, 17×17×17 k-mesh for the density of states): 3.6 to 4.4 min each on 16 vCPUs (Intel Xeon).", "Of these, the runs added for the analysis of the shells (methods run: r²SCAN) used 58 vCPU-minutes.", "Of these, the runs added for the analysis of the Fermi level (methods run: r²SCAN) used 71 vCPU-minutes.", "A calculation may also rest on runs that weren't added for it."]}}